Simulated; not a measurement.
{"title": "PF₃ breaking its P–F bond, on bare zinc-blende ZnS(110)", "sort": "an etchant's dissociation", "process": "chemical etching, by neutral molecules or atoms in a vacuum, with no ions, light or solvent", "equation": "the surface + PF₃(g) → F (on 1 Zn) + PF₂ (on 1 S)", "notation": "A star marks an atom that is bound to the rest of the solid, a dot a dangling bond, and (g) one molecule or atom in the gas.", "surface": "bare zinc-blende ZnS(110).", "molecules": ["PF₃, phosphorus trifluoride"], "series": [{"series": "A molecule breaks one of its bonds on a bare surface (the surface: bare zinc-blende ZnS(110))", "what_changes": "the etchant", "here": "PF₃"}, {"series": "A molecule breaks one of its bonds on a bare surface (the etchant: PF₃)", "what_changes": "the surface and its site", "here": "bare zinc-blende ZnS(110)"}], "method": {"slab": "The slab was cut from the bulk crystal, with 5 atomic layers and a bare, relaxed back. The lowest 2 are held. For this record DFT relaxed all but the 24 held atoms of the slab's 60 (Zn₃₀S₃₀), in a periodic cell of 11.39 by 10.74 Å at 90° (1.22 nm²) that is 25 Å high.", "dft": "Plane-wave PAW DFT, with a cutoff of 570 eV (around which the plane waves fade out), a 2×2 mesh of k-points shifted from Γ by 0.5 and 0.5 of a step, Gaussian smearing of 0.01 eV and a dipole correction. Each gas is one molecule in a box, at the same cutoff. Structures were converged on r²SCAN+rVV10's own forces, to 0.03 eV/Å unless a doubt says otherwise, by our optimiser, in which a learned potential only chooses the next point. Each energy is then a single point with a search for lower electronic states, magnetic ones included. The values in HSE06-D3(BJ), rev-vdW-DF2, RPBE and ωB97M-V are such single points on r²SCAN+rVV10's structures, and not those methods' own minima or saddles. RPBE has no dispersion term, so can put a state that dispersion binds, as it does a large adsorbed molecule, far too high.", "search": "Paths were searched with the potential PET-MAD (PET-MAD-S 1.6, learned from r²SCAN without spin), with D3(BJ) added. From 4 choices of reacting atoms it relaxed 95 poses with the bonds half made, tried to climb from 18 of them to saddles, and drove the bonds from 10 other starts, and found 13 paths, repeats included. The choices were of these sorts: with only F drawn to Zn; with F drawn to Zn and P to S; with F drawn to Zn and P to Zn. 5 of the lowest paths were then tried in DFT. Each saddle has a negative curvature in DFT, and was followed down on both sides. A lower path, or another reaction altogether, may exist. Any barrier between the gas and the path's start wasn't searched for in DFT. Beside those counts, a second search from 40 new starts, with another learned potential, offered DFT no further path. The lowest product was sought from poses of the whole gas, and then by 434 relaxations in another learned potential, with the fragments set down at random sites or as in like cases' products. DFT relaxed 5 of the forms that those searches gave. The times that are listed leave out those searches' runs on the potentials. ", "zero_point_terms": "They are harmonic, from the vibrations of 12 atoms at and around the reacting bonds, with all the others held.", "warnings": "The optimiser's points go through the program's interface for dynamics, which can warn of a trajectory's energy whenever the search jumps to an unrelated structure. A real change of electronic state at a given structure shows against its single point, and is then listed as a doubt."}, "known_errors": ["This sort of step hasn't been checked against measurements. Where 17 saddles from the same search were set against experiments, mostly for small molecules on silicon and metals, r²SCAN+rVV10's energy from the gas was off by 0.38 eV on average (70% of their mean size), and too low in 16.", "In a random 44 steps with a whole barrier, a harder search from another seed moved that by a mean 0.04 eV (3%), and lowered no highest saddle by over 0.05 eV, but in two it found only a barrier 0.3 or 0.5 eV (5 or 48%) higher. Of eight with a partial or stray path, it lowered one by 1.05 eV (75% of those barriers' mean). Of 11 with no barrier, it gave a saddle in one. ", "Energies are electronic ones, extrapolated to no smearing, with no zero-point, thermal or entropy terms and no spin–orbit coupling. They hold for this slab and coverage, and the slab's size wasn't varied for this case.", "The usual search tries only some starts, at nearby pairs of sites, so for a dissociation it can miss a much easier route, such as an attack from another side or by a farther atom."], "reacting_bonds": {"mechanism_searched": "One P–F bond parts. The halves were drawn towards open atoms of the surface, but are free to end anywhere, or to part further.", "site_and_mechanism": "with F drawn to Zn and P to Zn", "bonds_to_break": ["F62–P61"], "pairs_that_the_search_drew_together": ["Zn49–F62", "Zn50–P61"]}, "outcome": "One saddle was found on the path. The lowest product found with no other bond of the gas parted is another form of F (on 1 Zn) + PF₂ (on 1 S). At the saddle S56–P61 is 2.59 Å and the angle S56–P61–F62 is 74°, so S56 comes from the side, and not from behind the bond. ", "values": [{"quantity": "barrier", "definition": "The energy of the saddle less that of the adsorbed complex. The path itself starts 0.19 eV above the latter, and no barrier between those two was calculated.", "eV": {"r²SCAN+rVV10": 1.61, "HSE06-D3(BJ)": 1.69, "rev-vdW-DF2": 1.39, "RPBE": 1.38, "ωB97M-V": 1.69}, "agreement": "The slab's 4 methods with dispersion span 0.30 eV, or 19% of r²SCAN+rVV10's value.", "zero_point_term_to_add_eV": {"r²SCAN+rVV10": -0.04}}, {"quantity": "saddle's energy from the gas", "definition": "The energy of the saddle less that of the reactants apart. It's negative where the saddle lies below the gas's level.", "eV": {"r²SCAN+rVV10": 1.05, "HSE06-D3(BJ)": 1.14, "rev-vdW-DF2": 1.04, "RPBE": 1.52, "ωB97M-V": 1.25}, "agreement": "The slab's 4 methods with dispersion agree on the sign, and span 0.21 eV, or 20% of r²SCAN+rVV10's value. RPBE, without dispersion, has the same sign as r²SCAN+rVV10.", "zero_point_term_to_add_eV": {"r²SCAN+rVV10": 0.0}}, {"quantity": "reverse barrier", "definition": "The energy of the saddle less that of the path's end.", "eV": {"r²SCAN+rVV10": 0.43, "HSE06-D3(BJ)": 0.49, "rev-vdW-DF2": 0.39, "RPBE": 0.3, "ωB97M-V": 0.48}, "agreement": "The slab's 4 methods with dispersion span 0.10 eV, or 23% of r²SCAN+rVV10's value.", "zero_point_term_to_add_eV": {"r²SCAN+rVV10": 0.0}}, {"quantity": "largest rise", "definition": "Each method's own largest rise from one state to a later one, between the reactants and the products, among the states that it calculated. In r²SCAN+rVV10 it's from the adsorbed complex to the saddle.", "eV": {"r²SCAN+rVV10": 1.61, "HSE06-D3(BJ)": 1.69, "rev-vdW-DF2": 1.39, "RPBE": 1.52, "ωB97M-V": 1.69}, "agreement": "The slab's 4 methods with dispersion span 0.30 eV, or 19% of r²SCAN+rVV10's value.", "zero_point_term_to_add_eV": {"r²SCAN+rVV10": -0.04}}, {"quantity": "adsorption energy", "definition": "The energy of the adsorbed complex less that of the reactants apart. It's negative where the gas binds, before it reacts. Only places near the reacting sites were searched.", "eV": {"r²SCAN+rVV10": -0.55, "HSE06-D3(BJ)": -0.55, "rev-vdW-DF2": -0.35, "RPBE": 0.14, "ωB97M-V": -0.43}, "agreement": "The slab's 4 methods with dispersion agree on the sign, and span 0.20 eV, or 36% of r²SCAN+rVV10's value. RPBE, without dispersion, has the opposite sign to r²SCAN+rVV10.", "zero_point_term_to_add_eV": {"r²SCAN+rVV10": 0.04}}, {"quantity": "reaction energy", "definition": "The energy of the path's end less that of the reactants apart. It's negative where the step releases energy. The product is the minimum in which this path ends, and may not be the lowest.", "eV": {"r²SCAN+rVV10": 0.62, "HSE06-D3(BJ)": 0.65, "rev-vdW-DF2": 0.65, "RPBE": 1.21, "ωB97M-V": 0.77}, "agreement": "The slab's 4 methods with dispersion agree on the sign, and span 0.15 eV, or 24% of r²SCAN+rVV10's value. RPBE, without dispersion, has the same sign as r²SCAN+rVV10.", "zero_point_term_to_add_eV": {"r²SCAN+rVV10": 0.0}}, {"quantity": "reaction energy to the lowest product found", "definition": "The energy of the same bond's splitting, to the lowest product of a separate search over sites and conformers, which a learned potential proposed and DFT relaxed. No path to that product is given. This case's series take this value. In it P61 is bonded to F64, F63 and S56; F62 is bonded to Zn49.", "eV": {"r²SCAN+rVV10": 0.6, "HSE06-D3(BJ)": 0.62, "rev-vdW-DF2": 0.63, "RPBE": 1.22, "ωB97M-V": 0.72}, "agreement": "The slab's 4 methods with dispersion agree on the sign, and span 0.12 eV, or 20% of r²SCAN+rVV10's value. RPBE, without dispersion, has the same sign as r²SCAN+rVV10."}], "rate_constants": {"about": "log₁₀ of rates in s⁻¹ over one saddle at one site, by harmonic transition-state theory. Each takes its method's energies, and r²SCAN+rVV10's quantum vibrations of the atoms that the zero-point terms cover, with those under 50 cm⁻¹ raised to that. The spread is that of the methods with dispersion. It isn't the whole error, since tunnelling, other paths, anharmonic motion and the other atoms' entropy are left out. None is given where a barrier is too low for the theory, or from a molecule that the method binds by under 3kT. They haven't been checked against measurements, and aren't rates of growth or etching.", "tables": [{"of": "From the gas over the saddle. It's for a free site and an ideal gas at 1 Torr, and holds while adsorbed molecules mostly desorb again. None is given where they would mostly fill the site.", "rates": [{"celsius": 25, "log10_per_second": {"r²SCAN+rVV10": -17.0, "HSE06-D3(BJ)": -18.5, "rev-vdW-DF2": -16.8, "RPBE": -24.8, "ωB97M-V": -20.4}, "spread_in_decades": 3.6}, {"celsius": 250, "log10_per_second": {"r²SCAN+rVV10": -9.0, "HSE06-D3(BJ)": -9.9, "rev-vdW-DF2": -8.9, "RPBE": -13.5, "ωB97M-V": -10.9}, "spread_in_decades": 2.0}, {"celsius": 600, "log10_per_second": {"r²SCAN+rVV10": -4.6, "HSE06-D3(BJ)": -5.1, "rev-vdW-DF2": -4.5, "RPBE": -7.2, "ωB97M-V": -5.7}, "spread_in_decades": 1.2}]}, {"of": "From the adsorbed complex over the saddle. The molecule can desorb instead, so this doesn't rank gases by how readily they react.", "rates": [{"celsius": 25, "log10_per_second": {"r²SCAN+rVV10": -14.2, "HSE06-D3(BJ)": -15.7, "rev-vdW-DF2": -10.6, "RPBE": null, "ωB97M-V": -15.6}, "spread_in_decades": 5.1}, {"celsius": 250, "log10_per_second": {"r²SCAN+rVV10": -2.8, "HSE06-D3(BJ)": -3.6, "rev-vdW-DF2": -0.7, "RPBE": null, "ωB97M-V": -3.5}, "spread_in_decades": 2.9}, {"celsius": 600, "log10_per_second": {"r²SCAN+rVV10": 3.4, "HSE06-D3(BJ)": 2.9, "rev-vdW-DF2": 4.6, "RPBE": null, "ωB97M-V": 2.9}, "spread_in_decades": 1.7}]}, {"of": "Backwards from the path's end over the saddle.", "rates": [{"celsius": 25, "log10_per_second": {"r²SCAN+rVV10": 4.9, "HSE06-D3(BJ)": 3.9, "rev-vdW-DF2": 5.7, "RPBE": 7.1, "ωB97M-V": 4.0}, "spread_in_decades": 1.8}, {"celsius": 250, "log10_per_second": {"r²SCAN+rVV10": 8.0, "HSE06-D3(BJ)": 7.5, "rev-vdW-DF2": 8.5, "RPBE": 9.3, "ωB97M-V": 7.5}, "spread_in_decades": 1.0}, {"celsius": 600, "log10_per_second": {"r²SCAN+rVV10": 9.7, "HSE06-D3(BJ)": 9.4, "rev-vdW-DF2": 10.0, "RPBE": 10.5, "ωB97M-V": 9.4}, "spread_in_decades": 0.6}]}]}, "states": {"about": "All of these are r²SCAN+rVV10's, unless a key names another method. An atom's number is its place in the cell, and a bonded neighbour is any atom within about 1.3 times the sum of the covalent radii, which at a saddle can be a mere contact. Energies count from the surface before the step, with any arriving gas far away. An imaginary wavenumber is from DFT's curvature along a direction that the optimiser's model gave, so its size is a lower limit. A slab's gap and edges are those of the whole thin slab at its k-points, surface states and underside included, so they aren't the material's own. Those points omit Γ, so they can overstate even the slab's gap, and serve only to compare states. Where a molecule has no bound empty level, its LUMO is a state of its box. The dipole is the whole cell's, and is positive where its positive end is on top.", "in_order": [{"state": "the surface before the step", "is": "a minimum", "bonded_neighbours_Å": {"Zn49": "S56 2.25, S60 2.25, S43 2.27", "Zn50": "S59 2.25, S55 2.25, S44 2.27"}, "bader_charges_e": {"Zn49": 0.93, "Zn50": 0.93}, "gap_eV": {"r²SCAN+rVV10": 3.61, "HSE06-D3(BJ)": 4.31}, "band_edges_from_the_vacuum_eV": {"r²SCAN+rVV10": {"highest_filled": -6.5, "lowest_empty": -2.9}, "HSE06-D3(BJ)": {"highest_filled": -6.94, "lowest_empty": -2.63}}, "dipole_e_Å": 0.0}, {"state": "the arriving gas", "is": "a molecule of PF₃", "lengths_Å": {"F62–P61": 1.57}, "bonded_neighbours_Å": {"P61": "F62 1.57, F64 1.57, F63 1.57", "F62": "P61 1.57"}, "bader_charges_e": {"P61": 2.46, "F62": -0.82}, "homo_lumo_gap_eV": {"r²SCAN+rVV10": 7.1, "HSE06-D3(BJ)": 8.03}}, {"state": "the adsorbed complex", "is": "a minimum off the path, the lowest that was found with the gas whole, which may lie at another site", "energy_eV": -0.55, "lengths_Å": {"F62–P61": 1.55, "P61–Zn51": 2.54, "P61–S56": 3.42}, "bonded_neighbours_Å": {"Zn51": "S58 2.28, S45 2.29, S56 2.30, P61 2.54", "S56": "Zn49 2.24, Zn51 2.30, Zn39 2.30", "P61": "F64 1.55, F62 1.55, F63 1.55, Zn51 2.54", "F62": "P61 1.55"}, "bader_charges_e": {"Zn51": 0.92, "S56": -0.92, "P61": 2.51, "F62": -0.82, "sum over the atoms from the gas": 0.06}, "gap_eV": {"r²SCAN+rVV10": 3.61, "HSE06-D3(BJ)": 4.31}, "dipole_e_Å": 0.12, "other_bonds_since_the_reactants": "Zn51–P61 formed"}, {"state": "the path's start", "is": "a minimum", "energy_eV": -0.36, "lengths_Å": {"F62–P61": 1.59, "Zn49–F62": 2.62, "Zn50–P61": 5.5}}, {"state": "the saddle", "is": "a saddle", "energy_eV": 1.05, "lengths_Å": {"F62–P61": 1.88, "Zn49–F62": 2.03, "Zn50–P61": 5.69}, "imaginary_wavenumber_per_cm": 128, "bonded_neighbours_Å": {"Zn49": "F62 2.03, S60 2.26, S43 2.28, S56 2.32", "Zn50": "S59 2.24, S55 2.24, S44 2.28", "P61": "F63 1.58, F64 1.61, F62 1.88, S56 2.59", "F62": "P61 1.88, Zn49 2.03"}, "bader_charges_e": {"Zn49": 1.05, "Zn50": 0.93, "P61": 2.15, "F62": -0.75, "sum over the atoms from the gas": -0.23}, "gap_eV": {"r²SCAN+rVV10": 3.22, "HSE06-D3(BJ)": 3.98}, "dipole_e_Å": -0.13, "other_bonds_since_the_reactants": "S56–P61 formed"}, {"state": "the path's end", "is": "a minimum", "energy_eV": 0.62, "lengths_Å": {"F62–P61": 2.56, "Zn49–F62": 1.85, "Zn50–P61": 4.79}, "bonded_neighbours_Å": {"Zn49": "F62 1.85, S60 2.27, S43 2.31, S56 2.48", "Zn50": "S55 2.24, S59 2.24, S44 2.28", "P61": "F63 1.58, F64 1.61, S56 2.19", "F62": "Zn49 1.85"}, "bader_charges_e": {"Zn49": 1.11, "Zn50": 0.92, "P61": 2.02, "F62": -0.75, "sum over the atoms from the gas": -0.38}, "gap_eV": {"r²SCAN+rVV10": 3.61, "HSE06-D3(BJ)": 4.32}, "dipole_e_Å": -0.26, "other_bonds_since_the_reactants": "S56–P61 formed"}]}, "structures": {"about": "Positions in Å of the reacting groups and the atoms that hold them, with the vacuum along +z. The minima and saddles are r²SCAN+rVV10's. The slab is periodic in its plane, so two bonded atoms may be printed a cell apart.", "the path's start": "S43 3.80 12.09 11.83; S44 3.79 6.72 11.81; Zn49 3.80 10.39 13.34; Zn50 3.79 15.75 13.30; S55 5.69 14.71 13.86; S56 5.69 9.26 13.83; S59 1.90 14.68 13.87; S60 1.90 9.31 13.87; P61 5.60 11.58 16.41; F62 4.44 11.92 15.37; F63 5.57 12.95 17.17; F64 6.83 11.93 15.46", "the saddle": "S43 3.78 12.12 11.83; S44 3.78 6.70 11.83; Zn49 3.72 10.58 13.51; Zn50 3.79 15.73 13.33; S55 5.70 14.68 13.88; S56 5.69 9.38 13.68; S59 1.89 14.67 13.87; S60 1.89 9.29 13.86; P61 5.24 9.67 16.22; F62 4.33 11.09 15.38; F63 5.89 10.86 17.03; F64 6.63 8.85 16.31", "the path's end": "S43 3.77 12.11 11.86; S44 3.77 6.69 11.83; Zn49 3.61 10.79 13.74; Zn50 3.79 15.72 13.34; S55 5.69 14.67 13.89; S56 5.70 9.48 13.46; S59 1.88 14.67 13.87; S60 1.90 9.30 13.88; P61 5.55 8.85 15.55; F62 4.37 11.11 15.40; F63 6.68 9.77 16.13; F64 6.47 7.54 15.40"}, "run_times": ["search for the step's paths with the learned potential PET-MAD and D3(BJ) (64 atoms): 1,145 s on 16 vCPUs (AMD EPYC).", "starts for a second search with the learned potential PET-MAD and D3(BJ) (64 atoms): 135 s on 8 vCPUs (Intel Xeon).", "searches for saddles and their ends with a learned potential, and not DFT (64 atoms): 54 s on one shared H100.", "r²SCAN+rVV10 relaxation, with the learned potential PET-MAD choosing the steps, 10 runs (60 to 64 atoms): 65 to 194 s each on 16 vCPUs (AMD EPYC, AMD EPYC 9755, Intel Xeon, Intel Xeon 6975P-C, Intel Xeon Platinum 8488C).", "r²SCAN+rVV10 single point, with a search for lower electronic states, 18 runs (60 to 64 atoms): 83 to 290 s each on 16 vCPUs (AMD EPYC, AMD EPYC 9755, Intel Xeon, Intel Xeon 6975P-C).", "r²SCAN+rVV10 relaxation of a molecule in the DFT code, with the learned potential PET-MAD choosing the steps (4 atoms): 31 s on 8 vCPUs (AMD EPYC).", "r²SCAN+rVV10 single point of a molecule in the DFT code, with a search for lower electronic states (4 atoms): 29 s on 8 vCPUs (AMD EPYC).", "r²SCAN+rVV10 search for saddles and their ends in the DFT code, with the learned potential PET-MAD choosing the steps (64 atoms): 2,366 s on 16 vCPUs (AMD EPYC).", "rev-vdW-DF2 single point, with a search for lower electronic states, 3 runs (60 to 64 atoms): 70 to 163 s each on 16 vCPUs (AMD EPYC, AMD EPYC 9755, Intel Xeon).", "RPBE single point, with a search for lower electronic states, 3 runs (60 to 64 atoms): 81 to 101 s each on 16 vCPUs (AMD EPYC 9755, Intel Xeon).", "HSE06-D3(BJ) single point, with a search for lower electronic states, 2 runs (64 atoms): 20 to 23 s each on one H100.", "ωB97M-V single point, with a search for lower electronic states, 2 runs (64 atoms): 53 to 66 s each on one H100.", "rev-vdW-DF2 single point of a molecule in the DFT code, with a search for lower electronic states (4 atoms): 20 s on 8 vCPUs (AMD EPYC).", "RPBE single point of a molecule in the DFT code, with a search for lower electronic states (4 atoms): 9 s on 8 vCPUs (AMD EPYC).", "HSE06-D3(BJ) single point of a molecule in the DFT code, with a search for lower electronic states (4 atoms): 22 s on 8 vCPUs (AMD EPYC).", "ωB97M-V single point of a molecule in the DFT code, with a search for lower electronic states (4 atoms): 47 s on 8 vCPUs (AMD EPYC).", "HSE06-D3(BJ) single point, with a search for lower electronic states (60 atoms): 471 s on 16 vCPUs (AMD EPYC).", "ωB97M-V single point, with a search for lower electronic states (60 atoms): 3,106 s on 16 vCPUs (Intel Xeon).", "rev-vdW-DF2 single points on 4 structures in the DFT code, with a search for lower electronic states (64 atoms): 286 s on 16 vCPUs (AMD EPYC).", "RPBE single points on 4 structures in the DFT code, with a search for lower electronic states (64 atoms): 312 s on 16 vCPUs (AMD EPYC).", "HSE06-D3(BJ) single points on 4 structures in the DFT code, with a search for lower electronic states (64 atoms): 2,946 s on 16 vCPUs (Intel Xeon 6975P-C).", "ωB97M-V single points on 4 structures in the DFT code, with a search for lower electronic states (64 atoms): 212 s on one H100.", "r²SCAN+rVV10 force constants by finite differences in the DFT code, 10 runs (60 to 64 atoms): 926 to 2,113 s each on 16 vCPUs (AMD EPYC, AMD EPYC 9755, Intel Xeon 6975P-C).", "r²SCAN+rVV10 force constants by finite differences in the DFT code (4 atoms): 97 s on 8 vCPUs (AMD EPYC).", "r²SCAN+rVV10 search for a saddle and its ends in the DFT code, with the learned potential PET-MAD choosing the steps (64 atoms): 727 s on 16 vCPUs (Intel Xeon 6975P-C).", "rev-vdW-DF2 single points on 3 structures in the DFT code, with a search for lower electronic states (64 atoms): 385 s on 16 vCPUs (AMD EPYC 9755).", "RPBE single points on 3 structures in the DFT code, with a search for lower electronic states (64 atoms): 257 s on 16 vCPUs (AMD EPYC 9755).", "HSE06-D3(BJ) single points on 3 structures in the DFT code, with a search for lower electronic states (64 atoms): 54 s on one H100.", "ωB97M-V single points on 3 structures in the DFT code, with a search for lower electronic states (64 atoms): 165 s on one H100."]}